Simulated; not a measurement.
{"material": "amorphous Hf₀.₆Sc₀.₄O₁.₈ on 4H-SiC", "family": "amorphous insulators on GaN and silicon carbide", "design": {"channel": "4H-SiC", "host": "Hf", "guest": "Sc", "share": 0.4, "nitrogen": 0}, "what": "one periodic stack of amorphous Hf₀.₆Sc₀.₄O₁.₈ and 4H-SiC(0001), with two interfaces", "formula": "Hf21Sc14C120H24O75Si120", "method": "Quenched from the melt with the learned potential PET-MAD, and partly relaxed in r²SCAN with the channel's inner planes held. The barriers use this stack's line-up, HSE06 edges for the channel, and dielectric-dependent PBE0 edges for the vibrating glass. The channel is two mirrored halves, whose backs are capped with hydrogen and face each other across a gap.", "check_against_measurements": {"summary": "Barriers for holes were compared with 18 photoemission values from three groups, mostly of simple oxides on GaN. A change of insulator within one group's values was 0.63 eV off, against 1.03 eV for predicting no change, but among the metal oxides alone it was hardly better than predicting no change. Barriers for electrons failed the same check (1.6 eV off, no better than no change), and oxynitrides, the interface's own dipole and the other properties are unchecked.", "properties": {"barrier for holes": {"bar": "missed, with an error in a change of 0.63 eV, where 0.5 was allowed and predicting no change gives 1.03", "least_change_taken_as_resolved": "0.65 eV"}}, "failed": {"barrier for electrons": "an error in a change of 1.63 eV, against a bar of 0.50 and 1.60 for predicting no change"}}, "known_limit": "Against 12 measured cases on GaN and SiC, ten of this method's conduction edges were within about 0.8 eV, as often high as low. MgO's was about 3 eV too low, and that of an oxide of Al and Ti 1.5 eV too high. So a change in the barrier for electrons between insulators was no better than predicting none.", "caveats": ["By our own rule, a cell is partly crystallised if its cations' strongest Bragg peak is over half a perfect crystal's. Glassy ones have 0.15 to 0.4 of it, and some lie between.", "The hybrid's gaps of these glasses can miss those of real films by about 2 eV either way. Silica's is 9.9 eV against a measured 8.9 (Afanas'ev and Stesmans, 2000), and MgO's barriers on GaN are 2.3 eV for holes and 0.1 for electrons, against a measured 1.2 and 2.8 (Supardan and colleagues, 2019)."], "against_photoemission": "This very pair wasn't compared. In the check's HfO₂ on 4H-SiC, the insulator's conduction edge over the channel's valence edge is 0.23 eV above one group's measured value, and the barrier for holes is 0.57 eV above one group's measured value. This design may miss by another amount.", "quench_ps": 13.8, "partly_crystallised": false, "strongest_bragg_peak_of_the_cations": 0.305, "barriers_ev": {"electrons": 0.901, "holes": 2.037}, "r2scan_gap_at_one_k_point_ev": 2.91, "largest_force_left_ev_angstrom": 0.06, "structure_from_learned_potential": {"lattice_angstrom": [[9.228, 5.328, 0.0], [-9.228, 5.328, 0.0], [0.0, 0.0, 43.582]], "sites_fractional": [["Si", 0.0046, 0.5038, 0.6303], ["Si", 0.1677, 0.8363, 0.6292], ["Si", 0.0008, 0.0015, 0.6291], ["Si", 0.1659, 0.3323, 0.6293], ["Si", 0.3365, 0.6672, 0.63], ["Si", 0.3304, 0.1639, 0.6271], ["Si", 0.5009, 0.4984, 0.6286], ["Si", 0.6674, 0.8325, 0.629], ["Si", 0.4998, 0.0016, 0.6281], ["Si", 0.67, 0.3333, 0.629], ["Si", 0.8356, 0.6681, 0.6287], ["Si", 0.8356, 0.1666, 0.6284], ["C", 0.1704, 0.6696, 0.6153], ["C", 0.3335, 0.9995, 0.6135], ["C", 0.1653, 0.1674, 0.6139], ["C", 0.3335, 0.4993, 0.615], ["C", 0.5008, 0.834, 0.615], ["C", 0.5013, 0.3321, 0.6147], ["C", 0.6673, 0.6656, 0.6144], ["C", 0.8339, 0.9993, 0.6145], ["C", 0.6685, 0.1666, 0.6144], ["C", 0.8363, 0.5012, 0.6149], ["C", 0.0011, 0.8352, 0.6146], ["C", 0.0015, 0.3352, 0.615], ["Si", 0.1674, 0.6672, 0.5716], ["Si", 0.3331, 0.9995, 0.5707], ["Si", 0.166, 0.1668, 0.5708], ["Si", 0.333, 0.4998, 0.5713], ["Si", 0.4998, 0.8332, 0.5713], ["Si", 0.5004, 0.3333, 0.5711], ["Si", 0.6667, 0.6664, 0.5711], ["Si", 0.8333, 0.9997, 0.5711], ["Si", 0.667, 0.1667, 0.571], ["Si", 0.834, 0.5002, 0.5714], ["Si", 0.0002, 0.8338, 0.5712], ["Si", 0.0003, 0.3339, 0.5714], ["C", 0.1667, 0.5, 0.5567], ["C", 0.3333, 0.8333, 0.5567], ["C", 0.1667, 1.0, 0.5567], ["C", 0.3333, 0.3333, 0.5567], ["C", 0.5, 0.6667, 0.5567], ["C", 0.5, 0.1667, 0.5567], ["C", 0.6667, 0.5, 0.5567], ["C", 0.8333, 0.8333, 0.5567], ["C", 0.6667, 1.0, 0.5567], ["C", 0.8333, 0.3333, 0.5567], ["C", 0.0, 0.6667, 0.5567], ["C", 0.0, 0.1667, 0.5567], ["Si", 0.1667, 0.5, 0.5133], ["Si", 0.3333, 0.8333, 0.5133], ["Si", 0.1667, 1.0, 0.5133], ["Si", 0.3333, 0.3333, 0.5133], ["Si", 0.5, 0.6667, 0.5133], ["Si", 0.5, 0.1667, 0.5133], ["Si", 0.6667, 0.5, 0.5133], ["Si", 0.8333, 0.8333, 0.5133], ["Si", 0.6667, 1.0, 0.5133], ["Si", 0.8333, 0.3333, 0.5133], ["Si", 0.0, 0.6667, 0.5133], ["Si", 0.0, 0.1667, 0.5133], ["C", 0.1667, 0.6667, 0.4988], ["C", 0.3333, 0.0, 0.4988], ["C", 0.1667, 0.1667, 0.4988], ["C", 0.3333, 0.5, 0.4988], ["C", 0.5, 0.8333, 0.4988], ["C", 0.5, 0.3333, 0.4988], ["C", 0.6667, 0.6667, 0.4988], ["C", 0.8333, 0.0, 0.4988], ["C", 0.6667, 0.1667, 0.4988], ["C", 0.8333, 0.5, 0.4988], ["C", 0.0, 0.8333, 0.4988], ["C", 0.0, 0.3333, 0.4988], ["Si", 0.1667, 0.6667, 0.4555], ["Si", 0.3333, 0.0, 0.4555], ["Si", 0.1667, 0.1667, 0.4555], ["Si", 0.3333, 0.5, 0.4555], ["Si", 0.5, 0.8333, 0.4555], ["Si", 0.5, 0.3333, 0.4555], ["Si", 0.6667, 0.6667, 0.4555], ["Si", 0.8333, 0.0, 0.4555], ["Si", 0.6667, 0.1667, 0.4555], ["Si", 0.8333, 0.5, 0.4555], ["Si", 0.0, 0.8333, 0.4555], ["Si", 0.0, 0.3333, 0.4555], ["C", 1.0, 0.5, 0.4412], ["C", 0.1667, 0.8333, 0.4412], ["C", 0.0, 0.0, 0.4412], ["C", 0.1667, 0.3333, 0.4412], ["C", 0.3333, 0.6667, 0.4412], ["C", 0.3333, 0.1667, 0.4412], ["C", 0.5, 0.5, 0.4412], ["C", 0.6667, 0.8333, 0.4412], ["C", 0.5, 1.0, 0.4412], ["C", 0.6667, 0.3333, 0.4412], ["C", 0.8333, 0.6667, 0.4412], ["C", 0.8333, 0.1667, 0.4412], ["Si", 1.0, 0.5, 0.3977], ["Si", 0.1667, 0.8333, 0.3977], ["Si", 0.0, 0.0, 0.3977], ["Si", 0.1667, 0.3333, 0.3977], ["Si", 0.3333, 0.6667, 0.3977], ["Si", 0.3333, 0.1667, 0.3977], ["Si", 0.5, 0.5, 0.3977], ["Si", 0.6667, 0.8333, 0.3977], ["Si", 0.5, 1.0, 0.3977], ["Si", 0.6667, 0.3333, 0.3977], ["Si", 0.8333, 0.6667, 0.3977], ["Si", 0.8333, 0.1667, 0.3977], ["C", 0.1667, 0.6667, 0.3832], ["C", 0.3333, 0.0, 0.3832], ["C", 0.1667, 0.1667, 0.3832], ["C", 0.3333, 0.5, 0.3832], ["C", 0.5, 0.8333, 0.3832], ["C", 0.5, 0.3333, 0.3832], ["C", 0.6667, 0.6667, 0.3832], ["C", 0.8333, 0.0, 0.3832], ["C", 0.6667, 0.1667, 0.3832], ["C", 0.8333, 0.5, 0.3832], ["C", 0.0, 0.8333, 0.3832], ["C", 0.0, 0.3333, 0.3832], ["H", 0.1667, 0.6667, 0.3587], ["H", 0.3333, 0.0, 0.3587], ["H", 0.1667, 0.1667, 0.3587], ["H", 0.3333, 0.5, 0.3587], ["H", 0.5, 0.8333, 0.3587], ["H", 0.5, 0.3333, 0.3587], ["H", 0.6667, 0.6667, 0.3587], ["H", 0.8333, 0.0, 0.3587], ["H", 0.6667, 0.1667, 0.3587], ["H", 0.8333, 0.5, 0.3587], ["H", 0.0, 0.8333, 0.3587], ["H", 0.0, 0.3333, 0.3587], ["Si", 0.9983, 0.5029, 0.9994], ["Si", 0.1665, 0.8384, 0.9992], ["Si", 0.9994, 0.0042, 0.9993], ["Si", 0.1648, 0.3376, 0.0001], ["Si", 0.3337, 0.6703, 0.0007], ["Si", 0.3344, 0.1706, 0.9997], ["Si", 0.4972, 0.502, 0.9997], ["Si", 0.6681, 0.8399, 0.9988], ["Si", 0.5005, 0.0041, 0.9999], ["Si", 0.6659, 0.3386, 0.0003], ["Si", 0.8357, 0.6724, 0.9992], ["Si", 0.8328, 0.1713, 0.9993], ["C", 0.1662, 0.6701, 0.0135], ["C", 0.3339, 0.0031, 0.0139], ["C", 0.1664, 0.1697, 0.0135], ["C", 0.3327, 0.5034, 0.0147], ["C", 0.5006, 0.8372, 0.0142], ["C", 0.5003, 0.3372, 0.0146], ["C", 0.6666, 0.6706, 0.0127], ["C", 0.8339, 0.0049, 0.0138], ["C", 0.6666, 0.1713, 0.0138], ["C", 0.8323, 0.504, 0.0141], ["C", 1.0, 0.8379, 0.0142], ["C", 0.9978, 0.3361, 0.0142], ["Si", 0.1665, 0.6672, 0.0574], ["Si", 0.3334, 0.0004, 0.0575], ["Si", 0.1664, 0.1669, 0.0574], ["Si", 0.3333, 0.5005, 0.0578], ["Si", 0.5002, 0.834, 0.0576], ["Si", 0.5002, 0.334, 0.0578], ["Si", 0.6668, 0.6675, 0.057], ["Si", 0.8336, 0.0009, 0.0574], ["Si", 0.6667, 0.1676, 0.0576], ["Si", 0.833, 0.5007, 0.0576], ["Si", 0.9999, 0.8341, 0.0575], ["Si", 0.9994, 0.3336, 0.0576], ["C", 0.1667, 0.5, 0.0721], ["C", 0.3333, 0.8333, 0.0721], ["C", 0.1667, 1.0, 0.0721], ["C", 0.3333, 0.3333, 0.0721], ["C", 0.5, 0.6667, 0.0721], ["C", 0.5, 0.1667, 0.0721], ["C", 0.6667, 0.5, 0.0721], ["C", 0.8333, 0.8333, 0.0721], ["C", 0.6667, 1.0, 0.0721], ["C", 0.8333, 0.3333, 0.0721], ["C", 0.0, 0.6667, 0.0721], ["C", 0.0, 0.1667, 0.0721], ["Si", 0.1667, 0.5, 0.1155], ["Si", 0.3333, 0.8333, 0.1155], ["Si", 0.1667, 1.0, 0.1155], ["Si", 0.3333, 0.3333, 0.1155], ["Si", 0.5, 0.6667, 0.1155], ["Si", 0.5, 0.1667, 0.1155], ["Si", 0.6667, 0.5, 0.1155], ["Si", 0.8333, 0.8333, 0.1155], ["Si", 0.6667, 1.0, 0.1155], ["Si", 0.8333, 0.3333, 0.1155], ["Si", 0.0, 0.6667, 0.1155], ["Si", 0.0, 0.1667, 0.1155], ["C", 0.1667, 0.6667, 0.13], ["C", 0.3333, 0.0, 0.13], ["C", 0.1667, 0.1667, 0.13], ["C", 0.3333, 0.5, 0.13], ["C", 0.5, 0.8333, 0.13], ["C", 0.5, 0.3333, 0.13], ["C", 0.6667, 0.6667, 0.13], ["C", 0.8333, 0.0, 0.13], ["C", 0.6667, 0.1667, 0.13], ["C", 0.8333, 0.5, 0.13], ["C", 0.0, 0.8333, 0.13], ["C", 0.0, 0.3333, 0.13], ["Si", 0.1667, 0.6667, 0.1733], ["Si", 0.3333, 0.0, 0.1733], ["Si", 0.1667, 0.1667, 0.1733], ["Si", 0.3333, 0.5, 0.1733], ["Si", 0.5, 0.8333, 0.1733], ["Si", 0.5, 0.3333, 0.1733], ["Si", 0.6667, 0.6667, 0.1733], ["Si", 0.8333, 0.0, 0.1733], ["Si", 0.6667, 0.1667, 0.1733], ["Si", 0.8333, 0.5, 0.1733], ["Si", 0.0, 0.8333, 0.1733], ["Si", 0.0, 0.3333, 0.1733], ["C", 1.0, 0.5, 0.1876], ["C", 0.1667, 0.8333, 0.1876], ["C", 0.0, 0.0, 0.1876], ["C", 0.1667, 0.3333, 0.1876], ["C", 0.3333, 0.6667, 0.1876], ["C", 0.3333, 0.1667, 0.1876], ["C", 0.5, 0.5, 0.1876], ["C", 0.6667, 0.8333, 0.1876], ["C", 0.5, 1.0, 0.1876], ["C", 0.6667, 0.3333, 0.1876], ["C", 0.8333, 0.6667, 0.1876], ["C", 0.8333, 0.1667, 0.1876], ["Si", 1.0, 0.5, 0.2311], ["Si", 0.1667, 0.8333, 0.2311], ["Si", 0.0, 0.0, 0.2311], ["Si", 0.1667, 0.3333, 0.2311], ["Si", 0.3333, 0.6667, 0.2311], ["Si", 0.3333, 0.1667, 0.2311], ["Si", 0.5, 0.5, 0.2311], ["Si", 0.6667, 0.8333, 0.2311], ["Si", 0.5, 1.0, 0.2311], ["Si", 0.6667, 0.3333, 0.2311], ["Si", 0.8333, 0.6667, 0.2311], ["Si", 0.8333, 0.1667, 0.2311], ["C", 0.1667, 0.6667, 0.2456], ["C", 0.3333, 0.0, 0.2456], ["C", 0.1667, 0.1667, 0.2456], ["C", 0.3333, 0.5, 0.2456], ["C", 0.5, 0.8333, 0.2456], ["C", 0.5, 0.3333, 0.2456], ["C", 0.6667, 0.6667, 0.2456], ["C", 0.8333, 0.0, 0.2456], ["C", 0.6667, 0.1667, 0.2456], ["C", 0.8333, 0.5, 0.2456], ["C", 0.0, 0.8333, 0.2456], ["C", 0.0, 0.3333, 0.2456], ["H", 0.1667, 0.6667, 0.2701], ["H", 0.3333, 0.0, 0.2701], ["H", 0.1667, 0.1667, 0.2701], ["H", 0.3333, 0.5, 0.2701], ["H", 0.5, 0.8333, 0.2701], ["H", 0.5, 0.3333, 0.2701], ["H", 0.6667, 0.6667, 0.2701], ["H", 0.8333, 0.0, 0.2701], ["H", 0.6667, 0.1667, 0.2701], ["H", 0.8333, 0.5, 0.2701], ["H", 0.0, 0.8333, 0.2701], ["H", 0.0, 0.3333, 0.2701], ["O", 0.6581, 0.6041, 0.7201], ["O", 0.3428, 0.6744, 0.9622], ["O", 0.8646, 0.9181, 0.7976], ["Sc", 0.7605, 0.5065, 0.6988], ["O", 0.1867, 0.8936, 0.8481], ["O", 0.6589, 0.8193, 0.6662], ["O", 0.2259, 0.6813, 0.7328], ["O", 0.3478, 0.1819, 0.9626], ["O", 0.4835, 0.3772, 0.7575], ["O", 0.4283, 0.1018, 0.7893], ["Sc", 0.1646, 0.1873, 0.88], ["Hf", 0.172, 0.5344, 0.6998], ["O", 0.1694, 0.8521, 0.6668], ["O", 0.319, 0.5309, 0.7914], ["Sc", 0.9904, 0.3691, 0.8772], ["O", 0.3124, 0.3453, 0.9114], ["Hf", 0.0748, 0.7175, 0.7583], ["Hf", 0.3368, 0.0097, 0.6969], ["O", 0.3136, 0.1516, 0.6642], ["O", 0.7323, 0.3252, 0.725], ["O", 0.1614, 0.3238, 0.6677], ["O", 0.054, 0.0606, 0.8425], ["Hf", 0.7557, 0.9258, 0.7538], ["O", 0.823, 0.1699, 0.9611], ["Sc", 0.9919, 0.8351, 0.6975], ["Sc", 0.3156, 0.9085, 0.8117], ["O", 0.5398, 0.6583, 0.8515], ["O", 0.4963, 0.1756, 0.9091], ["O", 0.2986, 0.2809, 0.8031], ["Hf", 0.2775, 0.495, 0.9316], ["O", 0.9861, 0.5039, 0.9624], ["O", 0.1745, 0.0227, 0.9028], ["Hf", 0.7958, 0.5213, 0.8281], ["O", 0.1444, 0.5025, 0.9039], ["O", 0.4818, 0.488, 0.9622], ["Sc", 0.4022, 0.7243, 0.7672], ["O", 0.993, 0.5502, 0.8382], ["O", 0.6612, 0.5064, 0.9096], ["O", 0.8987, 0.2838, 0.8291], ["Hf", 0.8591, 0.5239, 0.9318], ["O", 0.4272, 0.2154, 0.7125], ["Hf", 0.4691, 0.3332, 0.9324], ["O", 0.6689, 0.3145, 0.8414], ["Sc", 0.8638, 0.0409, 0.9292], ["O", 0.4677, 0.0552, 0.8453], ["Sc", 0.4615, 0.2498, 0.8238], ["O", 0.8556, 0.639, 0.7886], ["Hf", 0.9847, 0.1465, 0.7002], ["O", 0.1224, 0.8812, 0.7893], ["O", 0.3438, 0.6581, 0.6681], ["Sc", 0.6425, 0.8245, 0.8212], ["O", 0.4961, 0.6643, 0.9121], ["O", 0.9911, 0.0006, 0.961], ["Hf", 0.8731, 0.2904, 0.756], ["O", 0.343, 0.5056, 0.7179], ["O", 0.776, 0.0936, 0.7815], ["Hf", 0.4992, 0.8348, 0.9329], ["O", 0.5615, 0.8153, 0.7301], ["O", 0.982, 0.6896, 0.9071], ["O", 0.0547, 0.2948, 0.7809], ["O", 0.8514, 0.6783, 0.9613], ["O", 0.0231, 0.5158, 0.6675], ["Hf", 0.6719, 0.1411, 0.8207], ["Hf", 0.0006, 0.8674, 0.8253], ["Hf", 0.0301, 0.8635, 0.9315], ["O", 0.3681, 0.2947, 0.8584], ["O", 0.905, 0.9403, 0.7241], ["O", 0.8202, 0.7027, 0.8504], ["O", 0.6808, 0.3318, 0.6665], ["O", 0.1689, 0.904, 0.7254], ["O", 0.7405, 0.0145, 0.8407], ["O", 0.5809, 0.4764, 0.8143], ["Hf", 0.3767, 0.46, 0.8322], ["O", 0.0187, 0.3502, 0.7184], ["Hf", 0.5329, 0.2173, 0.7521], ["O", 0.9331, 0.6497, 0.7224], ["Hf", 0.6752, 0.6801, 0.8896], ["O", 0.6695, 0.8564, 0.9614], ["O", 0.1742, 0.4085, 0.8457], ["Hf", 0.6657, 0.1767, 0.9312], ["O", 0.5116, 0.0075, 0.9618], ["O", 0.6698, 0.0108, 0.9115], ["O", 0.6647, 0.3417, 0.9607], ["O", 0.8202, 0.3436, 0.9067], ["Hf", 0.0979, 0.4857, 0.8085], ["Hf", 0.5367, 0.6717, 0.6976], ["O", 0.4963, 0.013, 0.666], ["O", 0.8428, 0.6716, 0.6663], ["Sc", 0.6511, 0.5682, 0.7695], ["Sc", 0.2629, 0.3409, 0.7637], ["O", 0.1613, 0.3505, 0.9632], ["O", 0.7988, 0.1058, 0.7245], ["O", 0.7072, 0.2904, 0.7829], ["O", 0.169, 0.2103, 0.7241], ["O", 0.9902, 0.1907, 0.8965], ["O", 0.9998, 0.0058, 0.6671], ["O", 0.9892, 0.4973, 0.7705], ["O", 0.6104, 0.7279, 0.778], ["O", 0.1605, 0.8492, 0.9621], ["Sc", 0.9466, 0.1299, 0.8155], ["Sc", 0.6751, 0.1555, 0.6939], ["O", 0.5022, 0.883, 0.8012], ["O", 0.8401, 0.856, 0.9086], ["O", 0.4971, 0.4933, 0.6665], ["O", 0.5023, 0.0409, 0.7258], ["Sc", 0.3357, 0.3204, 0.6944], ["Hf", 0.3378, 0.9948, 0.8832], ["O", 0.8391, 0.1624, 0.6662], ["O", 0.2208, 0.7059, 0.7924], ["O", 0.3618, 0.8528, 0.9044]]}, "structure_after_r2scan": {"lattice_angstrom": [[9.228, 5.328, 0.0], [-9.228, 5.328, 0.0], [0.0, 0.0, 43.582]], "sites_fractional": [["Si", 0.0036, 0.5001, 0.6303], ["Si", 0.1668, 0.8326, 0.629], ["Si", 0.9998, 0.9973, 0.629], ["Si", 0.165, 0.329, 0.6293], ["Si", 0.3358, 0.6637, 0.6301], ["Si", 0.3298, 0.1603, 0.6272], ["Si", 0.4999, 0.4946, 0.6286], ["Si", 0.6662, 0.8288, 0.6294], ["Si", 0.4988, 0.9981, 0.628], ["Si", 0.6688, 0.3295, 0.6291], ["Si", 0.8342, 0.6638, 0.6289], ["Si", 0.835, 0.1631, 0.6284], ["C", 0.1696, 0.6662, 0.6155], ["C", 0.3327, 0.9965, 0.6135], ["C", 0.1647, 0.1643, 0.6141], ["C", 0.3329, 0.4963, 0.6151], ["C", 0.5001, 0.8309, 0.6152], ["C", 0.5004, 0.3289, 0.6148], ["C", 0.6665, 0.6626, 0.6147], ["C", 0.8329, 0.9959, 0.6147], ["C", 0.6679, 0.1636, 0.6145], ["C", 0.8353, 0.4978, 0.6151], ["C", 0.9998, 0.8313, 0.6147], ["C", 0.0006, 0.3321, 0.615], ["Si", 0.1674, 0.6667, 0.5716], ["Si", 0.333, 0.999, 0.5707], ["Si", 0.1658, 0.1663, 0.5709], ["Si", 0.3329, 0.4993, 0.5714], ["Si", 0.4997, 0.8326, 0.5714], ["Si", 0.5003, 0.3327, 0.5712], ["Si", 0.6666, 0.6659, 0.5713], ["Si", 0.8331, 0.999, 0.5712], ["Si", 0.667, 0.1662, 0.5711], ["Si", 0.8339, 0.4996, 0.5715], ["Si", 0.9998, 0.833, 0.5712], ["Si", 0.0002, 0.3333, 0.5714], ["C", 0.1667, 0.5, 0.5567], ["C", 0.3333, 0.8333, 0.5567], ["C", 0.1667, 1.0, 0.5567], ["C", 0.3333, 0.3333, 0.5567], ["C", 0.5, 0.6667, 0.5567], ["C", 0.5, 0.1667, 0.5567], ["C", 0.6667, 0.5, 0.5567], ["C", 0.8333, 0.8333, 0.5567], ["C", 0.6667, 1.0, 0.5567], ["C", 0.8333, 0.3333, 0.5567], ["C", 0.0, 0.6667, 0.5567], ["C", 0.0, 0.1667, 0.5567], ["Si", 0.1667, 0.5, 0.5133], ["Si", 0.3333, 0.8333, 0.5133], ["Si", 0.1667, 1.0, 0.5133], ["Si", 0.3333, 0.3333, 0.5133], ["Si", 0.5, 0.6667, 0.5133], ["Si", 0.5, 0.1667, 0.5133], ["Si", 0.6667, 0.5, 0.5133], ["Si", 0.8333, 0.8333, 0.5133], ["Si", 0.6667, 1.0, 0.5133], ["Si", 0.8333, 0.3333, 0.5133], ["Si", 0.0, 0.6667, 0.5133], ["Si", 0.0, 0.1667, 0.5133], ["C", 0.1667, 0.6667, 0.4988], ["C", 0.3333, 0.0, 0.4988], ["C", 0.1667, 0.1667, 0.4988], ["C", 0.3333, 0.5, 0.4988], ["C", 0.5, 0.8333, 0.4988], ["C", 0.5, 0.3333, 0.4988], ["C", 0.6667, 0.6667, 0.4988], ["C", 0.8333, 0.0, 0.4988], ["C", 0.6667, 0.1667, 0.4988], ["C", 0.8333, 0.5, 0.4988], ["C", 0.0, 0.8333, 0.4988], ["C", 0.0, 0.3333, 0.4988], ["Si", 0.1667, 0.6667, 0.4555], ["Si", 0.3333, 0.0, 0.4555], ["Si", 0.1667, 0.1667, 0.4555], ["Si", 0.3333, 0.5, 0.4555], ["Si", 0.5, 0.8333, 0.4555], ["Si", 0.5, 0.3333, 0.4555], ["Si", 0.6667, 0.6667, 0.4555], ["Si", 0.8333, 0.0, 0.4555], ["Si", 0.6667, 0.1667, 0.4555], ["Si", 0.8333, 0.5, 0.4555], ["Si", 0.0, 0.8333, 0.4555], ["Si", 0.0, 0.3333, 0.4555], ["C", 1.0, 0.5, 0.4412], ["C", 0.1667, 0.8333, 0.4412], ["C", 0.0, 0.0, 0.4412], ["C", 0.1667, 0.3333, 0.4412], ["C", 0.3333, 0.6667, 0.4412], ["C", 0.3333, 0.1667, 0.4412], ["C", 0.5, 0.5, 0.4412], ["C", 0.6667, 0.8333, 0.4412], ["C", 0.5, 1.0, 0.4412], ["C", 0.6667, 0.3333, 0.4412], ["C", 0.8333, 0.6667, 0.4412], ["C", 0.8333, 0.1667, 0.4412], ["Si", 1.0, 0.5, 0.3977], ["Si", 0.1667, 0.8333, 0.3977], ["Si", 0.0, 0.0, 0.3977], ["Si", 0.1667, 0.3333, 0.3977], ["Si", 0.3333, 0.6667, 0.3977], ["Si", 0.3333, 0.1667, 0.3977], ["Si", 0.5, 0.5, 0.3977], ["Si", 0.6667, 0.8333, 0.3977], ["Si", 0.5, 1.0, 0.3977], ["Si", 0.6667, 0.3333, 0.3977], ["Si", 0.8333, 0.6667, 0.3977], ["Si", 0.8333, 0.1667, 0.3977], ["C", 0.1667, 0.6667, 0.3832], ["C", 0.3333, 0.0, 0.3832], ["C", 0.1667, 0.1667, 0.3832], ["C", 0.3333, 0.5, 0.3832], ["C", 0.5, 0.8333, 0.3832], ["C", 0.5, 0.3333, 0.3832], ["C", 0.6667, 0.6667, 0.3832], ["C", 0.8333, 0.0, 0.3832], ["C", 0.6667, 0.1667, 0.3832], ["C", 0.8333, 0.5, 0.3832], ["C", 0.0, 0.8333, 0.3832], ["C", 0.0, 0.3333, 0.3832], ["H", 0.1667, 0.6667, 0.3587], ["H", 0.3333, 0.0, 0.3587], ["H", 0.1667, 0.1667, 0.3587], ["H", 0.3333, 0.5, 0.3587], ["H", 0.5, 0.8333, 0.3587], ["H", 0.5, 0.3333, 0.3587], ["H", 0.6667, 0.6667, 0.3587], ["H", 0.8333, 0.0, 0.3587], ["H", 0.6667, 0.1667, 0.3587], ["H", 0.8333, 0.5, 0.3587], ["H", 0.0, 0.8333, 0.3587], ["H", 0.0, 0.3333, 0.3587], ["Si", 0.9984, 0.5017, 0.9998], ["Si", 0.1662, 0.8374, 0.9996], ["Si", 0.9991, 0.0026, 0.9997], ["Si", 0.1648, 0.3365, 0.0002], ["Si", 0.3332, 0.6688, 0.0007], ["Si", 0.3339, 0.1693, 0.9998], ["Si", 0.4966, 0.5002, 0.9996], ["Si", 0.6676, 0.8384, 0.999], ["Si", 0.4999, 0.0025, 0.0001], ["Si", 0.6656, 0.337, 0.0005], ["Si", 0.8353, 0.6707, 0.9994], ["Si", 0.8326, 0.1699, 0.9996], ["C", 0.1662, 0.6692, 0.0137], ["C", 0.3337, 0.0022, 0.0141], ["C", 0.1662, 0.1688, 0.0136], ["C", 0.3326, 0.5023, 0.0147], ["C", 0.5, 0.8358, 0.0143], ["C", 0.5001, 0.336, 0.0146], ["C", 0.6662, 0.6691, 0.0127], ["C", 0.8335, 0.0036, 0.014], ["C", 0.6662, 0.17, 0.014], ["C", 0.8321, 0.5026, 0.0143], ["C", 0.9996, 0.8366, 0.0144], ["C", 0.998, 0.3351, 0.0144], ["Si", 0.1665, 0.667, 0.0574], ["Si", 0.3333, 0.0002, 0.0575], ["Si", 0.1664, 0.1667, 0.0574], ["Si", 0.3333, 0.5003, 0.0578], ["Si", 0.5, 0.8336, 0.0576], ["Si", 0.5002, 0.3338, 0.0578], ["Si", 0.6666, 0.667, 0.057], ["Si", 0.8335, 0.0006, 0.0575], ["Si", 0.6666, 0.1673, 0.0576], ["Si", 0.8328, 0.5003, 0.0576], ["Si", 0.9998, 0.8339, 0.0576], ["Si", 0.9994, 0.3333, 0.0576], ["C", 0.1667, 0.5, 0.0721], ["C", 0.3333, 0.8333, 0.0721], ["C", 0.1667, 1.0, 0.0721], ["C", 0.3333, 0.3333, 0.0721], ["C", 0.5, 0.6667, 0.0721], ["C", 0.5, 0.1667, 0.0721], ["C", 0.6667, 0.5, 0.0721], ["C", 0.8333, 0.8333, 0.0721], ["C", 0.6667, 1.0, 0.0721], ["C", 0.8333, 0.3333, 0.0721], ["C", 0.0, 0.6667, 0.0721], ["C", 0.0, 0.1667, 0.0721], ["Si", 0.1667, 0.5, 0.1155], ["Si", 0.3333, 0.8333, 0.1155], ["Si", 0.1667, 1.0, 0.1155], ["Si", 0.3333, 0.3333, 0.1155], ["Si", 0.5, 0.6667, 0.1155], ["Si", 0.5, 0.1667, 0.1155], ["Si", 0.6667, 0.5, 0.1155], ["Si", 0.8333, 0.8333, 0.1155], ["Si", 0.6667, 1.0, 0.1155], ["Si", 0.8333, 0.3333, 0.1155], ["Si", 0.0, 0.6667, 0.1155], ["Si", 0.0, 0.1667, 0.1155], ["C", 0.1667, 0.6667, 0.13], ["C", 0.3333, 0.0, 0.13], ["C", 0.1667, 0.1667, 0.13], ["C", 0.3333, 0.5, 0.13], ["C", 0.5, 0.8333, 0.13], ["C", 0.5, 0.3333, 0.13], ["C", 0.6667, 0.6667, 0.13], ["C", 0.8333, 0.0, 0.13], ["C", 0.6667, 0.1667, 0.13], ["C", 0.8333, 0.5, 0.13], ["C", 0.0, 0.8333, 0.13], ["C", 0.0, 0.3333, 0.13], ["Si", 0.1667, 0.6667, 0.1733], ["Si", 0.3333, 0.0, 0.1733], ["Si", 0.1667, 0.1667, 0.1733], ["Si", 0.3333, 0.5, 0.1733], ["Si", 0.5, 0.8333, 0.1733], ["Si", 0.5, 0.3333, 0.1733], ["Si", 0.6667, 0.6667, 0.1733], ["Si", 0.8333, 0.0, 0.1733], ["Si", 0.6667, 0.1667, 0.1733], ["Si", 0.8333, 0.5, 0.1733], ["Si", 0.0, 0.8333, 0.1733], ["Si", 0.0, 0.3333, 0.1733], ["C", 1.0, 0.5, 0.1876], ["C", 0.1667, 0.8333, 0.1876], ["C", 0.0, 0.0, 0.1876], ["C", 0.1667, 0.3333, 0.1876], ["C", 0.3333, 0.6667, 0.1876], ["C", 0.3333, 0.1667, 0.1876], ["C", 0.5, 0.5, 0.1876], ["C", 0.6667, 0.8333, 0.1876], ["C", 0.5, 1.0, 0.1876], ["C", 0.6667, 0.3333, 0.1876], ["C", 0.8333, 0.6667, 0.1876], ["C", 0.8333, 0.1667, 0.1876], ["Si", 1.0, 0.5, 0.2311], ["Si", 0.1667, 0.8333, 0.2311], ["Si", 0.0, 0.0, 0.2311], ["Si", 0.1667, 0.3333, 0.2311], ["Si", 0.3333, 0.6667, 0.2311], ["Si", 0.3333, 0.1667, 0.2311], ["Si", 0.5, 0.5, 0.2311], ["Si", 0.6667, 0.8333, 0.2311], ["Si", 0.5, 1.0, 0.2311], ["Si", 0.6667, 0.3333, 0.2311], ["Si", 0.8333, 0.6667, 0.2311], ["Si", 0.8333, 0.1667, 0.2311], ["C", 0.1667, 0.6667, 0.2456], ["C", 0.3333, 0.0, 0.2456], ["C", 0.1667, 0.1667, 0.2456], ["C", 0.3333, 0.5, 0.2456], ["C", 0.5, 0.8333, 0.2456], ["C", 0.5, 0.3333, 0.2456], ["C", 0.6667, 0.6667, 0.2456], ["C", 0.8333, 0.0, 0.2456], ["C", 0.6667, 0.1667, 0.2456], ["C", 0.8333, 0.5, 0.2456], ["C", 0.0, 0.8333, 0.2456], ["C", 0.0, 0.3333, 0.2456], ["H", 0.1667, 0.6667, 0.2701], ["H", 0.3333, 0.0, 0.2701], ["H", 0.1667, 0.1667, 0.2701], ["H", 0.3333, 0.5, 0.2701], ["H", 0.5, 0.8333, 0.2701], ["H", 0.5, 0.3333, 0.2701], ["H", 0.6667, 0.6667, 0.2701], ["H", 0.8333, 0.0, 0.2701], ["H", 0.6667, 0.1667, 0.2701], ["H", 0.8333, 0.5, 0.2701], ["H", 0.0, 0.8333, 0.2701], ["H", 0.0, 0.3333, 0.2701], ["O", 0.6539, 0.5935, 0.7205], ["O", 0.3426, 0.6714, 0.9624], ["O", 0.8634, 0.9009, 0.7971], ["Sc", 0.7558, 0.4964, 0.6988], ["O", 0.1853, 0.8814, 0.8482], ["O", 0.6573, 0.8138, 0.6667], ["O", 0.2204, 0.6616, 0.7336], ["O", 0.3468, 0.1795, 0.9628], ["O", 0.4855, 0.3647, 0.7592], ["O", 0.4222, 0.0845, 0.7889], ["Sc", 0.1606, 0.1791, 0.8797], ["Hf", 0.1689, 0.5198, 0.6992], ["O", 0.1675, 0.846, 0.6667], ["O", 0.3178, 0.5137, 0.7923], ["Sc", 0.9898, 0.3632, 0.8776], ["O", 0.3126, 0.3429, 0.9106], ["Hf", 0.0727, 0.7014, 0.7585], ["Hf", 0.3344, 0.0009, 0.6966], ["O", 0.3139, 0.1465, 0.6643], ["O", 0.729, 0.3143, 0.7255], ["O", 0.1606, 0.3206, 0.6679], ["O", 0.0494, 0.0438, 0.8429], ["Hf", 0.7536, 0.9111, 0.7536], ["O", 0.8221, 0.1672, 0.9615], ["Sc", 0.9912, 0.8238, 0.6975], ["Sc", 0.3135, 0.8924, 0.8119], ["O", 0.5367, 0.6415, 0.852], ["O", 0.4951, 0.1704, 0.9093], ["O", 0.2963, 0.2642, 0.8036], ["Hf", 0.2779, 0.4913, 0.9316], ["O", 0.9869, 0.5013, 0.9627], ["O", 0.1744, 0.0176, 0.9029], ["Hf", 0.7949, 0.5087, 0.8302], ["O", 0.1434, 0.498, 0.9041], ["O", 0.4799, 0.4833, 0.9621], ["Sc", 0.399, 0.7055, 0.7675], ["O", 0.9899, 0.5282, 0.8401], ["O", 0.6605, 0.5021, 0.9101], ["O", 0.8981, 0.2656, 0.8293], ["Hf", 0.8604, 0.5209, 0.9323], ["O", 0.4156, 0.2014, 0.7141], ["Hf", 0.4668, 0.328, 0.9322], ["O", 0.6703, 0.2995, 0.8417], ["Sc", 0.861, 0.0351, 0.93], ["O", 0.4673, 0.0424, 0.845], ["Sc", 0.4621, 0.2342, 0.8232], ["O", 0.8581, 0.6253, 0.7909], ["Hf", 0.9801, 0.134, 0.6998], ["O", 0.1219, 0.8647, 0.7894], ["O", 0.3425, 0.652, 0.6684], ["Sc", 0.639, 0.8056, 0.8211], ["O", 0.4965, 0.6624, 0.9126], ["O", 0.9901, 0.9971, 0.9614], ["Hf", 0.8706, 0.2754, 0.756], ["O", 0.3416, 0.4942, 0.7182], ["O", 0.7756, 0.0774, 0.7815], ["Hf", 0.4973, 0.8323, 0.9332], ["O", 0.557, 0.8018, 0.731], ["O", 0.9846, 0.6864, 0.9079], ["O", 0.0534, 0.2794, 0.7811], ["O", 0.8513, 0.6746, 0.9616], ["O", 0.0211, 0.5091, 0.6677], ["Hf", 0.6732, 0.1255, 0.8211], ["Hf", 0.9994, 0.8519, 0.8253], ["Hf", 0.0303, 0.8602, 0.932], ["O", 0.3669, 0.2743, 0.8585], ["O", 0.9026, 0.9272, 0.724], ["O", 0.8204, 0.6918, 0.8518], ["O", 0.6775, 0.3245, 0.6668], ["O", 0.1672, 0.8884, 0.7254], ["O", 0.7394, 0.9957, 0.8406], ["O", 0.5824, 0.4624, 0.8153], ["Hf", 0.3761, 0.4426, 0.8327], ["O", 0.0142, 0.3383, 0.7184], ["Hf", 0.5292, 0.2019, 0.7521], ["O", 0.9257, 0.6377, 0.7239], ["Hf", 0.6737, 0.6743, 0.8905], ["O", 0.6685, 0.8545, 0.9616], ["O", 0.174, 0.3911, 0.8466], ["Hf", 0.6656, 0.1744, 0.9315], ["O", 0.511, 0.0049, 0.962], ["O", 0.6687, 0.0079, 0.9121], ["O", 0.6643, 0.3387, 0.961], ["O", 0.8213, 0.3409, 0.9072], ["Hf", 0.096, 0.4679, 0.8089], ["Hf", 0.534, 0.6627, 0.6975], ["O", 0.495, 0.0079, 0.6658], ["O", 0.8401, 0.6629, 0.6668], ["Sc", 0.6547, 0.5545, 0.7699], ["Sc", 0.2616, 0.3247, 0.764], ["O", 0.1622, 0.3484, 0.9632], ["O", 0.7947, 0.0918, 0.7245], ["O", 0.7019, 0.2675, 0.783], ["O", 0.1642, 0.1993, 0.7237], ["O", 0.9887, 0.1831, 0.8972], ["O", 0.9986, 0.998, 0.6672], ["O", 0.9846, 0.4803, 0.7716], ["O", 0.6091, 0.7105, 0.7781], ["O", 0.1605, 0.8474, 0.9624], ["Sc", 0.9447, 0.1116, 0.8151], ["Sc", 0.6738, 0.1473, 0.6935], ["O", 0.4985, 0.864, 0.8016], ["O", 0.8376, 0.8494, 0.9096], ["O", 0.4958, 0.4862, 0.6667], ["O", 0.5007, 0.0305, 0.7249], ["Sc", 0.3321, 0.3106, 0.694], ["Hf", 0.338, 0.9918, 0.883], ["O", 0.8381, 0.1568, 0.6663], ["O", 0.218, 0.6873, 0.7934], ["O", 0.3605, 0.8504, 0.9046]]}, "definitions": "The barrier for holes is the channel's valence edge less the insulator's, and that for electrons is the insulator's conduction edge less the channel's. By our own rule, the glass's valence edge passes over one filled level for every 20 anions, which in oxides usually puts it 0.2 to 0.7 eV under the highest, and with nitrogen can put it further. Its conduction edge passes over up to as many empty levels that are spread over fewer than ten atoms.", "run_times": ["r²SCAN and HSE06 on the channel's crystal (8 atoms): 8 s on 16 vCPUs (Intel Xeon).", "melt, quench and vibrations of the glass with PET-MAD, 6 runs (98 atoms): 1,134 to 1,281 s each on 4 vCPUs (Intel Xeon).", "r²SCAN relaxation of the glass in the DFT code, 6 runs (98 atoms): 154 to 332 s each on 16 vCPUs (AMD EPYC, Intel Xeon).", "levels of the glass in the DFT code, once with HSE06 and twice with dielectric-dependent PBE0, 6 runs (98 atoms): 350 to 711 s each on 16 vCPUs (AMD EPYC, Intel Xeon).", "melt and quench of the insulator on the channel with PET-MAD, 10 runs (278 atoms): 705 to 1,762 s each on 16 vCPUs (AMD EPYC, Intel Xeon).", "r²SCAN relaxation of the stack in the DFT code, 10 runs (374 atoms): 239 to 683 s each on 16 vCPUs (Intel Xeon)."]}